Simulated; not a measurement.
{"formula": "CsK4CuSb2", "space_group": "R-3m", "property": "effective masses", "method": {"name": "r²SCAN+rVV10 without spin–orbit coupling or phonons, as the bare bands' conductivity masses, averaged over each edge's carriers at 300 K", "program": "The DFT code and BoltzTraP2 26.3.1", "known_error": "In our tests against HSE06 with spin–orbit coupling, r²SCAN's mean masses were 8% off for the electrons of 12 semiconductors and 13% off for the holes of nine, which were mostly too light."}, "notes": ["A carrier's mass is the harmonic mean over directions.", "The distance to the next band is the least at one k-point, among the states within 0.1 eV of the edge.", "Spin–orbit coupling on its heavy atoms can change the masses markedly.", "Spin–orbit coupling splits a degenerate valence top, and can make the holes' density-of-states mass lighter.", "Coordinates of k are in the reciprocal axes of the conventional cell.", "The remaining notes are on the crystal's structure and ground state.", "The gap in r²SCAN+rVV10 is typically 20 to 30% too narrow, by our tests.", "With spin–orbit coupling a gap in r²SCAN+rVV10 is usually too narrow, so it needn't be nearer the real one than the gap without."], "values": {"electron_mass_mₑ": 0.24, "electron_masses_by_direction_mₑ": {"in the ab plane": 0.25, "along c": 0.23}, "electron_density_of_states_mass_mₑ": 0.23, "effective_density_of_conduction_states_at_300_K_per_cm3": 2.8e+18, "conduction_bottom_at": "Γ", "distance_to_the_next_conduction_band_eV": 0.89, "hole_mass_mₑ": 1.2, "hole_masses_by_direction_mₑ": {"in the ab plane": 1.7, "along c": 0.77}, "hole_density_of_states_mass_mₑ": 3.1, "effective_density_of_valence_states_at_300_K_per_cm3": 1.4e+20, "valence_top_at": "zone-boundary point k = (0, 0, 1.5)", "distance_to_the_next_valence_band_eV": 0.0}, "structure": {"cell": {"a": 5.956, "c": 28.377}, "sites": [["Cs", "3a", 0, 0, 0], ["K", "6c", 0, 0, 0.1374], ["K", "6c", 0, 0, 0.2821], ["Cu", "3b", 0, 0, 0.5], ["Sb", "6c", 0, 0, 0.4131]], "relaxed_in": "r²SCAN+rVV10", "starting_structure": "a calculated one from the Open Quantum Materials Database"}, "ground_state": {"method": "r²SCAN+rVV10", "program": "dft", "energy_above_hull_meV_per_atom": 10, "magnetic_order": "none"}, "notes_on_the_results": {"notes": ["Two bands meet at the valence top, to within 5 meV."]}, "run_times": {"this_property": ["r²SCAN+rVV10 single point with band energies (8 atoms, 32 k-points, bands at 28 k-points): 12 s on 4 vCPUs (Intel Xeon).", "r²SCAN+rVV10 single point with band energies, 5 runs (8 atoms, 32 k-points): from 4 s (bands at 69 k-points) to 15 s (bands at 320 k-points) on 16 vCPUs, summing to 43 s.", "BoltzTraP2, band interpolation and Boltzmann transport (8 atoms, 3 bands, 480 irreducible k-points): 13 s on 4 vCPUs (AMD EPYC).", "Together these used 13 vCPU-minutes."]}}